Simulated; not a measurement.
{"formula": "RbCeSnSe3", "space_group": "P2_1/m", "property": "band gap", "method": {"name": "HSE06, without phonons or spin–orbit coupling", "program": "dft", "known_error": "We have no test on such magnets, and in our tests on 44 magnetic insulators of 3d metals HSE06 missed the measured gap by 0.7 eV on average."}, "notes": ["Spin–orbit coupling, which is left out, splits a partly filled f shell, and may change this gap markedly.", "The remaining notes are on the crystal's structure and ground state.", "r²SCAN leaves the 4f electron of trivalent Ce at the Fermi level, which can make an insulator a metal. A partly filled 4f shell has several states in r²SCAN, and a calculation can end in one that is up to 0.1 eV per atom above the lowest.", "r²SCAN+rVV10 can choose the wrong magnetic order, or give one to a crystal that really has none."], "caution": "The crystal's structure or ground state is in some doubt; see the notes after the results.", "values": {"band_gap_eV": 1.55, "gap_type": "direct", "valence_top_at": "Γ", "conduction_bottom_at": "Γ", "least_direct_gap_eV": 1.55, "band_gap_with_spin_orbit_eV": null}, "structure": {"cell": {"a": 8.817, "b": 4.269, "c": 11.447, "beta": 106.5}, "sites": [["Rb", "2e", 0.2346, 0.25, 0.2716], ["Ce", "2e", 0.6471, 0.25, 0.153], ["Sn", "2e", 0.1387, 0.25, 0.5597], ["Se", "2e", 0.1014, 0.25, 0.7804], ["Se", "2e", 0.5936, 0.25, 0.8884], ["Se", "2e", 0.6539, 0.25, 0.4181]], "relaxed_in": "r²SCAN+rVV10", "starting_structure": "a calculated one from the Alexandria database"}, "ground_state": {"method": "r²SCAN+rVV10", "program": "dft", "energy_above_hull_meV_per_atom": 44, "band_gap_eV": 0.42, "band_gap_with_spin_orbit_eV": 0.37, "magnetic_order": "ferromagnetic", "kind_of_order_is_decided_in_this_method": false}, "notes_on_the_results": {"notes": ["Both edges belong to the minority spin.", "HSE06 with spin–orbit coupling isn't set up here for magnets. The change that the coupling makes in r²SCAN+rVV10 would leave a gap of 1.50 eV, but what it does to this partly filled shell there needn't hold in HSE06.", "The remaining notes are on the crystal's structure and ground state.", "The magnetic order is undecided, since the lowest states are too close to rank with confidence."]}, "run_times": {"this_property": ["HSE06 single point with band energies (12 atoms, 18 k-points, bands at 7 k-points, spin-polarised): 9.6 min on 16 vCPUs (Intel Xeon)."]}}